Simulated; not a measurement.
{"fragment": "CH2C(O)CCO", "formula": "C4H2O2", "face": "Ir(211)", "about": "Part of a network of reactions for the thermal atomic layer deposition of Ir on itself. The slab was cut from the crystal at rev-vdW-DF2's lattice (a = 3.859 Å), and is 8.5 Å thick, with its lowest 50% of atoms held. It has (111) terraces three atoms wide, between (100) steps. In rev-vdW-DF2's tests of this slab with Cl, CO and an adatom, a finer k-mesh than the energies' moved an energy of adsorption by up to 0.008 eV (0.4%), a wider cell (where the site was the same) by 0.009 eV (0.5%), and more held layers by 0.02 eV (1.2%), where the percentages are of those energies' mean size.", "method": "Plane-wave PAW DFT. rev-vdW-DF2 made the structures and vibrations, from starts that learned potentials proposed, and r²SCAN+rVV10, optB88-vdW and RPBE are single points on those structures. optB88-vdW is close kin to rev-vdW-DF2, so their agreement shows little, and RPBE has no dispersion, so it binds large fragments too weakly. A star marks what is adsorbed. Each fragment is alone in its cell on a clean face, where a film that grows is crowded and rough. Energies are electronic, with no zero-point energy unless they say so. The slab is Ir72, with its lowest 36 atoms held, in a cell of 1.09 nm² by 25 Å, with a dipole correction. Its k-mesh is 2×2 shifted for structures and 3×3 shifted for energies, which are extrapolated from a Gaussian smearing of 0.2 eV. Each energy had a search for lower electronic states. rev-vdW-DF2's also tested for a magnet, and the other methods have spin only where it found one. Free molecules and solids were relaxed in rev-vdW-DF2 too, in cells and meshes of their own, and each method has one cutoff for them and the slab. Atoms count as bonded within 1.22 times the sum of their covalent radii plus 0.1 Å, and hollows of different stacking aren't told apart. Wavenumbers are with the slab held still, so by the reduced mass the stretch of a bond to one of its atoms is too low, by up to about half where that atom is much the lighter.", "search": "The learned potential PET-MAD relaxed 112 starts, which were made by docking it at random sites. It then tried 96 changes to the lowest. Another learned potential relaxed 144 more starts. DFT relaxed 5 of the proposed structures.", "known_errors": ["Against 9 binding energies of H, O and small molecules on Ru, Rh and Ir, derived from measurements, the mean absolute error was 0.33 eV (29% of the mean size) in rev-vdW-DF2, 0.49 (43%) in r²SCAN+rVV10, 0.33 (29%) in optB88-vdW and 0.29 (25%) in RPBE. In rev-vdW-DF2, all of them were too strong. RPBE's error is mostly that of NH₃ and two alkanes, which it binds too weakly or not at all. In rev-vdW-DF2, 7 differences between them of over 0.2 eV (0.61 on average) were 25% off, and 100% had the right sign. So rev-vdW-DF2 missed our pass mark (0.2 eV and 25%, with differences under 50% off and 85% right in sign). Trends between faces are barely tested. No measured case had a halogen, a precursor or a large ligand, or was on Mo or a compound.", "A random 75 early fragments were searched again, about three times as hard and from another seed. In rev-vdW-DF2 that found a state over 0.1 eV lower (3% of a mean formation energy) in 6 of them, by at most 0.8 eV. The larger ones among them had had about 50 to 65 starts on PET-MAD, where later ones have 112."], "first_starts_that_became_something_else_on_PET-MAD": {"CH2CCCO* + O*": 1}, "formation_energy_eV": {"reaction": "4 CH4(g) + 2 H2O(g) → CH2C(O)CCO* + 9 H2(g)", "rev-vdW-DF2": 4.47, "r²SCAN+rVV10": 4.92, "optB88-vdW": 4.46, "RPBE": 6.42, "range": "1.96 eV, 39% of their mean size (0.46 eV without RPBE)", "signs": "agree"}, "in_rev-vdW-DF2": {"bonded": "C to 1 Ir (×3); O to 1 Ir; C to 2 Ir", "bonds_to_the_slab_Å": {"C1–Ir(s)": [2.15], "C4–Ir(s)": [2.49], "O5–Ir(s)": [2.05], "C6–Ir(s)": [2.1, 2.12], "C7–Ir(s)": [2.06]}, "own_bonds_Å": {"C1–H2": 1.09, "C1–H3": 1.1, "C1–C4": 1.45, "C4–O5": 1.32, "C4–C6": 1.49, "C6–C7": 1.49, "C7–O8": 1.21}, "bader_charge_e": -0.73, "bader_charges_e": {"C1": -0.12, "H2": 0.08, "H3": 0.07, "C4": 0.66, "O5": -1.02, "C6": -0.22, "C7": 0.88, "O8": -1.06}, "work_function_eV": {"clean": 5.53, "with_it": 5.57}, "d_band_centre_of_the_bonded_atoms_when_clean_eV": -2.12, "largest_move_of_a_slab_atom_Å": 0.14, "wavenumbers_cm-1": "81 138 163 251 258 314 388 408 438 505 541 627 681 735 850 941 969 987 1189 1256 1408 1680 3012 3103", "poses_and_their_eV_above_it_on_the_structures_mesh": [["C to 1 Ir (×3); O to 1 Ir; C to 2 Ir", 0.0], ["C to 1 Ir (×3); O to 1 Ir; C to 2 Ir", 0.1], ["C to 1 Ir (×2); O to 1 Ir; C to 2 Ir", 0.14], ["C to 1 Ir (×2); C to 2 Ir (×2); O to 1 Ir", 0.22], ["C to 1 Ir; O to 1 Ir (×2); C to 2 Ir (×2)", 0.26]], "structure_Å": "C1 0.00 0.00 1.99; H2 -0.46 0.94 2.29; H3 -0.11 -0.82 2.70; C4 1.29 0.08 1.35; O5 2.11 -0.95 1.40; C6 1.66 1.33 0.61; C7 1.14 2.63 1.10; O8 0.79 2.98 2.20; Ir(s) -0.71 -0.67 0.07; Ir(s) 1.51 -2.36 0.04; Ir(s) 0.80 1.13 -1.32; Ir(s) 3.27 1.94 -0.59; Ir(s) 1.15 3.75 -0.63"}, "run_times": ["a search for a fragment's poses with the learned potential PET-MAD (80 atoms): 501 s on 16 vCPUs (AMD EPYC).", "relaxations with a learned potential, and not DFT (80 atoms): 21 s on one shared H100.", "rev-vdW-DF2 relaxation of a slab, 6 runs (72 to 80 atoms): 37 to 239 s each on 16 vCPUs (AMD EPYC, Intel Xeon).", "rev-vdW-DF2 single point on a slab, with a search for lower electronic states, 3 runs (72 to 80 atoms): 23 to 326 s each on 16 vCPUs (AMD EPYC).", "r²SCAN+rVV10 single point on a slab, with a search for lower electronic states, 2 runs (72 to 80 atoms): 120 to 286 s each on 16 vCPUs (AMD EPYC, Intel Xeon).", "optB88-vdW single point on a slab, with a search for lower electronic states, 2 runs (72 to 80 atoms): 48 to 70 s each on 16 vCPUs (AMD EPYC).", "RPBE single point on a slab, with a search for lower electronic states, 2 runs (72 to 80 atoms): 37 to 76 s each on 16 vCPUs (AMD EPYC, Intel Xeon).", "rev-vdW-DF2 force constants of an adsorbate by finite differences in the DFT code, 2 runs (80 atoms): 402 to 559 s each on 16 vCPUs (AMD EPYC)."]}